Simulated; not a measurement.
{"what": "One Ar atom of 50 eV hits bare Ru(0001), along the normal, as an ion from a plasma would", "aimed_at": "a point 0.1 Å from the highest Ru atom", "series": "Other records change one of the energy, the projectile, the angle, the aim and the surface.", "method": "Born–Oppenheimer dynamics on r²SCAN forces from plane-wave PAW DFT in VASP, at a cutoff of 400 eV, with the PAW files Ru_sv_GW and Ar_GW, the Γ point, Gaussian smearing of 0.2 eV and no dipole correction. Our script moved the atoms by velocity Verlet, with a varying time step. The slab was relaxed in r²SCAN, to forces of 0.02 eV/Å, and starts at rest, with no thermal or zero-point motion. The Ar arrives as a neutral atom with 50 eV far from the surface, and stands for an ion that has been neutralised on its way in. The atoms at the slab's back are on weak springs, with friction and a mass of at least 16 daltons, so that they take up the shock as a deep solid would. Atoms over 5.3 Å to the side of the first contact have a weaker friction, which takes up what would have spread sideways, unless the projectile has touched them or they're off their sites. Spin-polarised states are tried as atoms come loose, but only for H and for those with two or more unpaired electrons when free, and not always for fast ones, which can be taken out from 1 Å beyond a bond's length. If a trial's state is lower, and the atom or group that gains the moment is loose, that gets the difference back as motion, having been pulled back by too high a state. Otherwise the difference is lost. Whatever comes clear of the slab is taken out of the cell, and its energy is corrected for the rest of its way by calculating it and the slab apart. The run ends 60 fs after the last atom had 1 eV or was on its way out, or at a limit of time or steps. It goes on for up to 510 fs after the hardest collision while a halogen, or a projectile heavier than He, is driven in and most of the energy is potential, since it may then rebound. If a bond has changed, an atom other than H is over 2 Å from its place, or the slab has gained or lost an atom, it's then relaxed with its back held, which is a sudden quench.", "surface": "The slab was cut from the bulk crystal, with 5 atomic layers. The lowest 2 are held at the bulk's places. For this impact it was repeated sideways, to 2.33 times the area. The cell is Ru₁₄₀, over 176 Å², and 8.4 Å thick. Here only 28 atoms count as its back, and the rest are free.", "known_errors": "This is one trajectory, and no yield or mean. The first collision changes smoothly with the aim and the energy, but what leaves and what damage stays can change wholly with a shift of a few tenths of an Å, as a real surface's vibrations would bring. The surface is undamaged, where one under a plasma is soon disordered. The electrons stay in their ground state, so an ion's neutralisation energy and any heating of the electrons are left out. The usual cells' sizes and frictions were tested with the learned potential NEP89 and a ZBL repulsion, on 780 impacts of Ar at 25 to 75 eV on 13 surfaces, against cells of about 800 to 1,500 atoms, which for the amorphous ones were wider but no deeper. The projectile's fate was the same in 97%, and the energy that it kept differed by a mean 0.4% of the impact's. Where either cell lost an atom off its top, both lost as many in about 70%. The counts of broken bonds differed by 28% of their mean. In r²SCAN this method passed our check against measured scattering and trapping of noble gases on Pt and W, which doesn't test damage or sputtering. For Xe of 4 to 14 eV on Pt(111), the 89 of 96 trajectories that left at the measured angles lost a mean 47% of their energy, against 53% measured at 800 K (Rettner, Barker and Bethune, Phys. Rev. Lett. 67, 2183 (1991), read off a later replot). Their mean error was 11% of the loss, and 34% of its larger changes, of which 94% had the right sign. That met the mark that we had set beforehand. Of He atoms of 8, 15 and 25 eV on W(100), in a narrower cell of 64 atoms with the c(2×2) reconstruction, 0 of 32, 4 of 32, 9 of 32 weren't reflected, which a thin slab and a short run overstate, against 1%, 6%, 20% measured (van Gorkum and Kornelsen, Radiat. Eff. 52, 25 (1980)). That met the mark that we had set beforehand.", "depths": "Depths count down from the host's top, which is the highest atom of its own elements in the slab at rest, outside any loose molecule, and are negative above that. Bonds are judged by distance.", "first_atoms_near_the_line_of_flight_in_r²SCAN": [{"atom": "Ru", "depth_Å": 0.0, "off_the_line_by_Å": 0.1, "bonded_to": "9 Ru", "its_shortest_bond_Å": 2.57, "Bader_charge_e": -0.06}, {"atom": "Ru", "depth_Å": 2.05, "off_the_line_by_Å": 1.48, "bonded_to": "12 Ru", "its_shortest_bond_Å": 2.57, "Bader_charge_e": 0.07}, {"atom": "Ru", "depth_Å": 2.05, "off_the_line_by_Å": 1.54, "bonded_to": "12 Ru", "its_shortest_bond_Å": 2.57, "Bader_charge_e": 0.07}, {"atom": "Ru", "depth_Å": 2.05, "off_the_line_by_Å": 1.65, "bonded_to": "12 Ru", "its_shortest_bond_Å": 2.57, "Bader_charge_e": 0.07}], "the_hardest_collision": {"about": "The step with the greatest force on the projectile, before anything had left. Its potential energy counts from the slab at rest and the projectile far away, and is a single point in each method on r²SCAN's structures. ", "fs": 20.9, "depth_Å": -1.22, "nearest_atom": "Ru", "distance_Å": 1.31, "r²SCAN_force_eV_per_Å": 142.1, "the_projectile's_kinetic_energy_eV": 5.56, "potential_energy_eV": {"r²SCAN": 36.86, "r²SCAN+rVV10": 36.65, "PBEsol": 35.88, "RPBE": 37.68}, "the_methods'_spread": "1.80 eV, which is 4% of the impact's energy"}, "afterwards": {"about": "The slab was relaxed in r²SCAN to forces of 0.04 eV/Å, which can leave a few tenths of an eV of strain. The lasting energy is that of this slab, and of each atom or group that was taken out, relaxed and at rest, over the untouched slab's and the free projectile's. The other methods' are single points on r²SCAN's structures. One k-point couples the damage to its periodic images, so each method's value includes -0.26 eV, by which a shifted 2×2 mesh changes r²SCAN's on the same structures.", "lasting_energy_eV (negative is downhill)": {"r²SCAN": 7.92, "r²SCAN+rVV10": 8.36, "PBEsol": 9.53, "RPBE": 7.41}, "methods_on_its_sign": "they agree", "starting_places_with_no_like_atom_within_1_Å": "1 Ru"}, "starting_structure": {"about": "36 atoms at and beneath the first contact, relaxed in r²SCAN. All places are in Cartesian Å, with x and y from the aim, and z from the host's top. The line of flight crosses x = y = 0 at z = 0.00.", "cell": [[9.343, -10.788, 0.0], [14.014, 2.697, 0.0], [0.0, 0.0, 22.4]], "atoms": ["Ru -0.09 -0.03 0.00", "Ru 2.24 1.31 0.00", "Ru 2.24 -1.38 0.00", "Ru -0.09 2.66 0.00", "Ru -0.09 -2.73 0.00", "Ru -2.43 1.31 0.00", "Ru -2.43 -1.38 0.00", "Ru 4.58 -0.03 0.00", "Ru 2.24 4.01 0.00", "Ru 2.24 -4.08 0.00", "Ru -2.43 4.01 0.00", "Ru -2.43 -4.08 0.00", "Ru -4.77 -0.03 0.00", "Ru 4.58 2.66 0.00", "Ru 4.58 -2.73 0.00", "Ru -0.09 5.36 0.00", "Ru -0.09 -5.43 0.00", "Ru 0.68 1.31 -2.05", "Ru 0.68 -1.38 -2.05", "Ru -1.65 -0.03 -2.05", "Ru 3.02 -0.03 -2.05", "Ru -1.65 2.66 -2.05", "Ru -1.65 -2.73 -2.05", "Ru 3.02 2.66 -2.05", "Ru 0.68 4.01 -2.05", "Ru 3.02 -2.73 -2.05", "Ru 0.68 -4.08 -2.05", "Ru -3.99 1.31 -2.05", "Ru -3.99 -1.38 -2.05", "Ru -0.09 -0.03 -4.20", "Ru 2.24 1.31 -4.20", "Ru 2.24 -1.38 -4.20", "Ru -0.09 2.66 -4.20", "Ru -0.09 -2.73 -4.20", "Ru -2.43 1.31 -4.20", "Ru -2.43 -1.38 -4.20"]}, "run_times": ["a relaxation in VASP, with no result: 5,925 s on 32 vCPUs (AMD EPYC).", "r²SCAN relaxation in VASP (140 atoms): 9,055 s on 32 vCPUs (Intel Xeon).", "single points of a free atom or molecule in VASP, in several spin states (r²SCAN), 2 runs (1 atoms): 32 to 1,246 s each on 16 vCPUs (AMD EPYC).", "a leg of a r²SCAN trajectory in VASP, 7 runs (141 atoms): 3,937 to 23,490 s each on 32 vCPUs (AMD EPYC, Intel Xeon).", "single points in VASP (r²SCAN, r²SCAN+rVV10, PBEsol, RPBE), 3 runs (139 to 141 atoms): 2,529 to 3,000 s each on 32 vCPUs (AMD EPYC, Intel Xeon).", "single points of a free atom or molecule in VASP, in several spin states (r²SCAN, r²SCAN+rVV10, PBEsol, RPBE), 2 runs (1 atoms): 54 to 1,218 s each on 16 vCPUs (AMD EPYC).", "r²SCAN relaxation in VASP, after an impact (139 atoms): 4,113 s on 32 vCPUs (AMD EPYC).", "single point in VASP (r²SCAN), 2 runs (139 to 140 atoms): 3,259 to 4,396 s each on 32 vCPUs (AMD EPYC).", "r²SCAN single point in VASP, with Bader's charges by critic2 (140 atoms): 2,023 s on 32 vCPUs (AMD EPYC)."]}